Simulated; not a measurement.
{"formula": "CaLaMo2O6", "space_group": "Pm", "property": "magnetic ordering temperature, exchange couplings and magnons", "method": {"name": "r²SCAN linear response, with a classical Monte Carlo", "program": "The DFT code and UppASD 6.0.2"}, "notes": ["The spins are turned slightly, with all the electrons free to relax, and the energy is mapped on E = −Σ J e·e over pairs of unit vectors, so a positive J favours parallel spins.", "The response leaves out the U with which the crystal was relaxed.", "The Curie–Weiss temperature is much rougher than an ordering temperature, and can have the wrong sign where couplings compete.", "A coupling's neighbours are the number of such pairs that an atom of its first site has, on average.", "An element's sites are numbered as they come in the structure.", "The remaining notes are on the crystal's structure and ground state.", "The gap in r²SCAN+U may be too narrow, but a U on Mo or W can also open a gap in a crystal that is really a metal.", "r²SCAN+U can choose the wrong magnetic order, or give one to a crystal that really has none.", "With a U, an order of the d orbitals can distort a crystal far more than it really does."], "caution": "Some of these results are doubtful; see the notes after them.", "structure": {"cell": {"a": 5.556, "b": 8.093, "c": 5.689, "beta": 90.42}, "sites": [["Ca", "1a", 0, 0, 0], ["Ca", "1b", 0.4977, 0.5, 0.3966], ["La", "1a", 0.4814, 0, 0.4959], ["La", "1b", 0.9771, 0.5, 0.9053], ["Mo", "2c", 0.4853, 0.2493, 0.95], ["Mo", "2c", 0.9858, 0.2506, 0.4489], ["O", "1a", 0.5889, 0, 0.9151], ["O", "1a", 0.8933, 0, 0.4076], ["O", "1b", 0.0898, 0.5, 0.4852], ["O", "1b", 0.3922, 0.5, 0.9892], ["O", "2c", 0.1779, 0.1945, 0.7395], ["O", "2c", 0.2729, 0.2001, 0.2481], ["O", "2c", 0.693, 0.3013, 0.647], ["O", "2c", 0.7871, 0.3039, 0.1632]], "relaxed_in": "r²SCAN+U (U = 2.7 eV on Mo)", "starting_structure": "a guess, made by putting other elements into another crystal's structure, and relaxing or resizing it with learned potentials"}, "values": {"neel_temperature_K": 182, "mean_field_temperature_K": 292, "curie_weiss_temperature_K": -326, "model_keeps_the_order": true, "magnon_bandwidth_meV": null, "mean_spins_with_what_they_induce_μB": {"Mo2": 1.91, "Mo1": 2.59}, "chief_couplings": [{"pair": "Mo2–Mo1", "distance_Å": 3.96, "neighbours": 2, "spins": "parallel", "J_meV": -6.0}, {"pair": "Mo2–Mo1", "distance_Å": 3.99, "neighbours": 1, "spins": "opposed", "J_meV": -15.1}, {"pair": "Mo2–Mo1", "distance_Å": 3.99, "neighbours": 1, "spins": "opposed", "J_meV": -6.2}, {"pair": "Mo2–Mo2", "distance_Å": 4.04, "neighbours": 1, "spins": "opposed", "J_meV": -20.4}, {"pair": "Mo2–Mo2", "distance_Å": 4.06, "neighbours": 1, "spins": "opposed", "J_meV": -18.4}, {"pair": "Mo1–Mo1", "distance_Å": 4.04, "neighbours": 1, "spins": "opposed", "J_meV": -20.1}, {"pair": "Mo1–Mo1", "distance_Å": 4.06, "neighbours": 1, "spins": "opposed", "J_meV": -21.1}, {"pair": "Mo1–Mo1", "distance_Å": 5.69, "neighbours": 2, "spins": "opposed", "J_meV": -7.5}]}, "ground_state": {"method": "r²SCAN+U", "program": "dft", "energy_above_hull_meV_per_atom": 9, "magnetic_order": "antiferromagnetic"}, "notes_on_the_results": {"notes": ["In this calculation it is an insulator, with a gap of 0.19 eV. That is judged on a k-mesh, between whose points so narrow a gap may close.", "All of one atom's couplings add up to: Mo2 +60.5, Mo1 +82.9 meV. In such a sum each counts as positive where it favours this order. The model fades them out between 7 and 14 Å, and each sum is of the faded ones, though the chief couplings are given whole. Couplings that aren't listed change these sums markedly. In the model, parallel spins lie 77 meV per spin above this order, with the structure held.", "This order isn't quite stable in the model, but cooling it in UppASD finds nothing that is lower by a thousandth of its energy.", "Since this order isn't stable in the model, it has no magnons.", "The response is on a k-mesh of 54 points, with a smearing of 0.05 eV. The DFT code warned that this smearing is too wide for a gap on that mesh, so the couplings may be far from those at 0 K.", "Moments on 4d and 5d elements, here Mo, often shrink when they're turned far, which this model leaves out.", "With the same couplings, quantum spins that all had one S would have mean-field and Curie–Weiss temperatures (S + 1)/S times as large as these classical ones. But the model's moments differ in size, and if the real spins do too, no such factor holds.", "The remaining notes are on the crystal's structure and ground state.", "The crystal's relaxation began in space group Pmn2_1 with 20 atoms in the primitive cell, and didn't keep that symmetry."]}, "run_times": {"this_property": ["r²SCAN single point (40 atoms, 36 k-points, spin-polarised, light settings): 65 s on 16 vCPUs (Intel Xeon).", "r²SCAN single point with exchange couplings (40 atoms, 54 k-points, spin-polarised): 13 min on 16 vCPUs (Intel Xeon).", "UppASD, classical Heisenberg Monte Carlo temperature scan with the model's ground state (8 spins and 712 couplings per cell, supercells of some thousands of spins): 2.4 min on 2 vCPUs (AMD EPYC).", "Together these used 3.8 vCPU-hours."]}}